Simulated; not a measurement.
{"formula": "DyGa6", "space_group": "P4/nbm", "property": "Bader charges", "method": {"name": "r²SCAN, with Bader's analysis of the density", "program": "our DFT code", "known_error": "In our tests on ten compounds of lanthanides with 4f in the core, our DFT code's charge on the lanthanide was 0.03 to 0.08 e higher than VASP's, and no other element's differed by more."}, "notes": ["Sites are numbered by element in the order of the structure's list, and are given only where an element's atoms differ by 0.05 e or more.", "A Bader charge is not an oxidation state: in a salt it's usually smaller, and in an alloy it also counts how the atoms share the space.", "Our own script averages the atoms' charges, and gives any maximum of the density on a bond between two like atoms of a non-metal or metalloid to those atoms.", "Electrons between the atoms, as in an electride, count as an atom's unless the density has a maximum there.", "The remaining notes are on the crystal's structure and ground state.", "Dy is calculated as trivalent, with its 4f electrons held in the core, so their moment and levels are left out. Its PAW file is pslibrary's, regenerated with an added f projector that was set by agreement with VASP."], "values": {"mean_charges_e": {"Dy": 1.49, "Ga": -0.25}, "charges_of_unlike_sites_e": {"Ga1": -0.55, "Ga2": -0.1}, "mean_basin_volumes_Å3": {"Dy": 18.0, "Ga": 18.9}}, "structure": {"origin_choice": 2, "cell": {"a": 5.918, "c": 7.497}, "sites": [["Dy", "2c", 0.75, 0.25, 0], ["Ga", "4g", 0.25, 0.25, 0.1613], ["Ga", "8m", 0.0644, 0.9356, 0.3498]], "relaxed_in": "r²SCAN", "starting_structure": "a calculated one from the Materials Project"}, "ground_state": {"method": "r²SCAN", "program": "our DFT code", "energy_above_hull_meV_per_atom": 0, "magnetic_order_without_4f_moments": "none"}, "run_times": {"this_property": ["Our DFT code, r²SCAN single point with Bader charges (14 atoms, 360 k-points): 49 s on 4 vCPUs (AMD EPYC)."]}}